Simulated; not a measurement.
{"formula": "LiGa(SeO4)2", "space_group": "C2/m", "property": "refractive index and optical absorption", "method": {"name": "r²SCAN by independent particles, moved to HSE06's gap, without excitons, local fields, phonons or spin–orbit coupling", "program": "dft", "known_error": "In our tests on 54 crystals with direct gaps over 1.2 eV, it missed the refractive index measured below the gap by 3% on average, while Abbe numbers were about a quarter too high, and absorption near the edge was often only half the measured."}, "notes": ["The remaining notes are on the crystal's structure and ground state.", "The gap in r²SCAN is typically 20 to 30% too narrow, by our tests."], "values": {"refractive_index_at_long_wavelengths": 1.77, "electronic_permittivity": 3.15, "refractive_index_at_589_nm": 1.8, "refractive_index_at_589_nm_by_polarisation": {"at 19° from a": 1.78, "along b": 1.79, "at 21° from c": 1.82}, "birefringence_at_long_wavelengths": 0.036, "birefringence_at_589_nm": 0.037, "abbe_number": 47, "onset_of_direct_absorption_at_1_per_μm_eV": 5.26, "onset_above_band_gap_eV": 0.62, "onset_of_direct_absorption_at_10_per_μm_eV": 5.99, "direct_absorption_at_589_nm_per_μm": 0, "efficiency_of_an_ideal_solar_cell_0.5_μm_thick_by_direct_absorption_percent": 0.0}, "structure": {"cell": {"a": 8.071, "b": 5.388, "c": 6.548, "beta": 92.1}, "sites": [["Li", "2a", 0, 0, 0], ["Ga", "2c", 0, 0, 0.5], ["Se", "4i", 0.3479, 0, 0.2627], ["O", "4i", 0.2437, 0, 0.05], ["O", "4i", 0.2368, 0, 0.4697], ["O", "8j", 0.0279, 0.2519, 0.7236]], "relaxed_in": "r²SCAN", "starting_structure": "a calculated one, made by putting other elements into a structure from the Materials Project or the Crystallography Open Database and relaxing it with the learned potential PET-OMat"}, "ground_state": {"method": "r²SCAN", "program": "dft", "energy_above_hull_meV_per_atom": 2, "magnetic_order": "none"}, "notes_on_the_results": {"notes": ["Every transition is moved up by 1.28 eV, which makes the least direct gap 4.72 eV, as in HSE06. The band gap in HSE06 is 4.63 eV, and without phonons nothing is absorbed between the two.", "The transition across r²SCAN's least direct gap, at Γ, is weak: its Kane energy 2|p|²/m is 0.22 eV, as a mean over polarisations. The first transition at that point whose mean Kane energy is 1 eV or more lies 1.09 eV higher.", "Direct absorption that is under 1 per μm, but can still matter in a thick piece, begins at the least direct gap of 4.72 eV.", "Some polarisation reaches 1 per μm at 4.81 eV, and at 5.88 eV all of them do, a spread of 1.07 eV. The first polarisation lies along b and the last at 22° from c, 90° apart.", "Up to 12 eV, the mean ε₂, smoothed by 0.1 eV, has peaks of 2.5 at 7.5 eV, 2.9 at 8.3 eV and 4.5 at 10.3 eV.", "The onsets share the error of HSE06's gap. In our tests on crystals other than halides to which it gave 4 to 6 eV, HSE06 missed 14 measured band gaps by 0.4 eV on average, nearly always too narrow, and 28 edges of absorption by as much, either way."]}, "run_times": {"this_property": ["HSE06 single point with band energies (12 atoms, 45 k-points, bands at 4 k-points): 14 s on 16 vCPUs (Intel Xeon).", "r²SCAN single point with independent-particle optics (12 atoms, 147 k-points, 81 bands, k·p interpolation between the k-points): 48 s on 4 vCPUs (Intel Xeon).", "r²SCAN single point with independent-particle optics (12 atoms, 147 k-points, 1 k-point for the optics, 19 empty bands): 24 s on 4 vCPUs (Intel Xeon).", "Together these used 8.5 vCPU-minutes."]}}